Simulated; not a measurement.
{"property": "adsorption energy", "adsorbate": "Si2H6", "adsorbate_name": "disilane", "adsorbate_formula": "H6Si2", "surface": "bare wurtzite ZnO(10-10)", "series": ["Adsorption of Si2H6 on the bare nonpolar faces of hexagonal semiconductors, changing the compound", "Adsorption of Si2H6 on bare oxides, changing the oxide", "Adsorption of Si2H6 on wurtzite ZnO(10-10), changing how the surface is ended"], "definition": "The energy of the slab with one adsorbate, less those of the relaxed clean slab and the free adsorbate, so that a negative one means binding. It has no zero-point, thermal or spin–orbit term.", "method": "Plane-wave PAW DFT, with a dipole correction and Gaussian smearing of 0.01 eV, extrapolated to none. r²SCAN+rVV10 relaxed the slabs at a cutoff of 570 eV with the Γ point. rev-vdW-DF2, RPBE-D3, HSE06-D3 and ωB97M-V are self-consistent single points on those structures, at 510 eV (570 for ωB97M-V). D3 is the dftd3 library's, with zero damping for RPBE and Becke–Johnson damping for HSE06. The free adsorbate is in a box, at Γ. The DFT code's cutoffs are the middle of a smooth edge, and its single points have its search for lower electronic states. The slab's runs have no spin, and that with the adsorbate was tested for a magnetic state.", "slab": "The slab was cut from the bulk crystal, with 4 bilayers, of which the lowest 2 are held. Its back is bare and relaxed. Its cell has 64 Zn and 64 O, and one adsorbate on one side, which is 0.75 per nm².", "search": "The learned potential PET-MAD with D3 proposed poses from 80 starts and 48 further moves, and a second search proposed other sites for a product. DFT took a few steps in 12 trials, and went on to relax 4. The search was for the whole molecule, and didn't look for its reactions, whose products may lie much lower. Starts were put in contact, so a barrier may lie between the gas and a structure here.", "known_errors": "Against 25 measured energies of small molecules on bare MgO, TiO₂ and ZnO, r²SCAN+rVV10 passed our check. It missed them by 0.12 eV on average (20% of their mean), always binding too strongly, and changes between like cases by 0.08 eV (23%). The other methods' errors in the energies were 9% in rev-vdW-DF2, 17% in RPBE-D3, 24% in HSE06-D3 and 19% in ωB97M-V. None of those adsorbates had Si, so this case counts as unchecked. In 76 adsorptions of molecules on silicon and, less often, its oxide and nitride, mostly weak ones, the mean differences from our values corrected to CCSD(T) were 8% (0.05 eV) for r²SCAN+rVV10, 10% for rev-vdW-DF2, 12% for ωB97M-V, 15% for RPBE-D3 and 17% for HSE06-D3. In 70 random cases, two searches that were at least as thorough as this one differed by over 0.05 eV in five (by up to 1.2 eV, or about 50%), and in a sixth only one of them found a minimum with the molecule whole. So a lower structure is missed in a few per cent or more. In 25 cases, 1.3 to 2 times the area moved the energy by 0.02 eV on average (1%), and 0.19 at most. In 27 cases on nine crystalline faces, a slab half as thick again moved it by 0.01 eV on average (1%) and 0.08 at most, but on rutile TiO₂(110) the thickness moved it by up to 0.3 eV (12%).", "adsorption_energy_eV": {"r²SCAN+rVV10": -0.84, "rev-vdW-DF2": -0.67, "RPBE-D3": -0.84, "HSE06-D3": -0.91, "ωB97M-V": -0.82}, "agreement": "The 5 functionals agree on the sign. They span 0.24 eV, or 29% of r²SCAN+rVV10's value.", "lower_product_from_another_start": {"about": "So in r²SCAN+rVV10 the whole adsorbate is at best metastable. The barrier to this wasn't calculated and may be high, and other products may lie lower.", "binding": "It is split into H4Si2 (bonded to the surface's O and Zn) and 2 × H (bonded to the surface's Zn). Within the adsorbate 2 Si–H bonds opened. Within the slab 1 Zn–O bond opened.", "energy_from_the_same_zero_eV": {"r²SCAN+rVV10": -2.51, "rev-vdW-DF2": -2.23, "RPBE-D3": -2.42, "HSE06-D3": -2.57, "ωB97M-V": -2.5}}, "log10_of_the_desorption_rate_per_s": {"about": "Only an estimate, which takes the binding energy for the barrier. Its prefactor of 1e15 per second is assumed, and could be off by two or three powers of ten. Each 0.1 eV of error in the energy is about another, and r²SCAN+rVV10 mostly binds too strongly, so the true rate is probably higher, and may lie outside the range. A reaction may come first.", "150 °C": {"r²SCAN+rVV10": 5, "range_over_the_functionals": [4, 7]}, "300 °C": {"r²SCAN+rVV10": 8, "range_over_the_functionals": [7, 9]}}, "in_r²SCAN+rVV10": {"geometry": {"about": "A bond here is a distance within 0.4 Å of the sum of two covalent radii, or 0.3 Å with H, and a partial one within about 0.7 Å.", "binding": "Its H is near enough to the surface's Zn for a long or partial bond.", "bonds_to_the_surface": {"adsorbate H (which had bonds to 1 Si) to surface Zn (which had bonds to 3 O)": {"ang": [1.98], "bond_index_ICOBI": [0.05]}}, "height_of_its_lowest_Si_over_the_outermost_O_ang": 2.34, "its_most_changed_bonds_free_and_adsorbed_ang": {"Si–H": [[1.485, 1.518], [1.485, 1.515], [1.485, 1.491], [1.485, 1.49]], "Si–Si": [[2.335, 2.336]]}, "largest_move_in_the_slab_but_for_H_ang": {"Zn": 0.21}, "shortest_distance_to_its_periodic_images_ang": 6.34}, "parts_of_the_energy_eV": {"straining_the_slab": 0.11, "straining_the_adsorbate": 0.09, "between_its_periodic_images_without_the_slab": 0.0, "joining_the_two_in_those_shapes": -1.04}, "rVV10's_term_within_the_whole_eV": -0.31, "bader_charges_e": {"warning": "Some basins in these runs were ill defined or lay off the nuclei, so these charges are less sure than usual.", "net_on_the_adsorbate's_atoms": 0.07, "at_its_closest_bonds_before_and_after": {"adsorbate H (which had bonds to 1 Si)": [-0.68, -0.67], "surface Zn (which had bonds to 3 O)": [1.25, 1.25]}}, "dipole_of_the_free_adsorbate_debye": 0.0, "shift_of_the_vacuum_level_on_adsorption_eV": -0.28, "structure": {"about": "In Å, from the slab's nearest atom, with z along the outward normal.", "cell_ang": [[12.903, 0.0, 0.0], [0.0, 10.392, 0.0], [0.0, 0.0, 30.0]], "adsorbate": ["Si -0.43 -4.09 2.72", "H 0.38 -5.14 1.99", "H -0.43 -4.57 4.13", "H -1.81 -4.15 2.20", "Si 0.51 -1.96 2.49", "H 1.88 -1.98 1.93", "H 0.56 -1.25 3.80", "H -0.35 -1.04 1.64"], "nearest_atoms_of_the_slab": ["Zn 0.00 0.00 0.00", "Zn 0.03 -5.13 -0.07", "O 3.23 -3.32 0.14", "O -3.21 -3.29 0.14", "O 0.01 -3.25 0.11", "Zn 1.65 -2.69 -0.73", "O -1.61 -0.72 -0.82", "Zn -3.20 -5.11 -0.19", "O 1.61 -0.72 -0.81", "Zn -1.62 -2.68 -0.72", "O 1.61 -5.93 -0.80", "Zn 3.22 0.10 -0.19", "O 0.01 1.85 0.18", "O -1.57 -5.92 -0.78", "Zn -3.21 0.11 -0.21", "Zn 3.24 -5.13 -0.21"]}}, "orbital_levels_from_the_vacuum_eV": {"about": "A thin slab's edges differ from a thick crystal's, and may be those of either face. An empty level within 1.2 eV of the vacuum is left out.", "r²SCAN+rVV10": {"clean_slab_over_the_whole_zone": {"highest_filled": -5.9, "lowest_empty": -4.64}, "free_adsorbate": {"highest_filled": -7.5}, "with_the_adsorbate_on_the_mesh": {"highest_filled": -5.63, "lowest_empty": -4.33, "shares_of_those_on_the_adsorbate": [0.0, 0.01]}}, "HSE06": {"clean_slab_over_the_whole_zone": {"highest_filled": -6.7, "lowest_empty": -4.16}, "free_adsorbate": {"highest_filled": -8.0}, "with_the_adsorbate_on_the_mesh": {"highest_filled": -6.46, "lowest_empty": -3.88, "shares_of_those_on_the_adsorbate": [0.0, 0.01]}}}, "runs_below": "They are those on the slab with its adsorbate, and any that ran out of memory. The references' had like inputs, and are left out with their warnings. The first steps were stopped after six on purpose, which the DFT code can call a failure.", "run_times": ["search for poses with the learned potential PET-MAD-S 1.6.0 and D3 (136 atoms): 1,071 s on 16 vCPUs (Intel Xeon).", "r²SCAN+rVV10 first steps from several poses in the DFT code, 4 runs (136 atoms): 167 to 682 s each on 8 vCPUs (AMD EPYC, Intel Xeon).", "r²SCAN+rVV10 relaxation, 4 runs (136 atoms): 90 to 244 s each on 8 vCPUs (AMD EPYC).", "relaxations with a learned potential, and not DFT (136 atoms): 19 s on one shared H100.", "r²SCAN+rVV10 single point, 2 runs (136 atoms): 208 to 221 s each on 8 vCPUs (AMD EPYC, Intel Xeon).", "rev-vdW-DF2 and RPBE single points, 2 runs (136 atoms): 44 to 82 s each on 8 vCPUs (AMD EPYC).", "HSE06 single point, 2 runs (136 atoms): 489 to 854 s each on 8 vCPUs (AMD EPYC, Intel Xeon).", "run in the DFT code that needed more memory, 2 runs: 1,089 to 1,143 s each on 8 vCPUs (Intel Xeon).", "ωB97M-V single point, 2 runs (136 atoms): 602 to 1,037 s each on 16 vCPUs (AMD EPYC, Intel Xeon)."]}